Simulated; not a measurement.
{"formula": "Sc6Ni2In", "space_group": "Immm", "property": "magnetic ground state among collinear orders", "method": {"name": "r²SCAN", "program": "dft", "known_error": "On metals of V to Ni other than oxides and halides in our tests, it told rightly whether a magnet has a net moment or is an antiferromagnet in 82 of 96, made strong magnets' net moments 14% too large on average, and gave moments to 13 of 22 that have no magnetic order. Its competing phases and elements may have used any of our builds. Put on one zero, their energies agreed within 0.13 meV per atom in nine of ten, but about one magnetic run in fifty ended in another state."}, "values": {"magnetic_order": "none", "kind_of_order_is_decided_in_this_method": true, "net_moment_μB_per_formula_unit": 0.0}, "structure": {"cell": {"a": 8.82, "b": 8.947, "c": 9.347}, "sites": [["Sc", "8l", 0, 0.2862, 0.2324], ["Sc", "8m", 0.2018, 0, 0.1764], ["Sc", "8n", 0.2912, 0.3129, 0], ["Ni", "4g", 0, 0.1436, 0], ["Ni", "4i", 0, 0, 0.3719], ["In", "2b", 0, 0.5, 0.5], ["In", "2d", 0.5, 0, 0.5]], "relaxed_in": "r²SCAN", "starting_structure": "a calculated one from the Alexandria database"}, "ground_state": {"method": "r²SCAN", "program": "dft", "energy_above_hull_meV_per_atom": 3}, "notes_on_the_results": {"notes": ["No lower state came from starting with parallel or opposed spins."]}}